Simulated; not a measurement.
{"formula": "Cs2K5O2Br3", "space_group": "I4/mmm", "property": "refractive index and optical absorption", "method": {"name": "r²SCAN+rVV10 by independent particles, moved to HSE06's gap, without excitons, local fields, phonons or spin–orbit coupling", "program": "dft", "known_error": "In our tests on 54 crystals with direct gaps over 1.2 eV, it missed the refractive index measured below the gap by 3% on average, while Abbe numbers were about a quarter too high, and absorption near the edge was often only half the measured."}, "notes": ["The onsets share the error of HSE06's gap. In our tests on 150 semiconductors to which it gave 1 to 4 eV, HSE06 missed the measured gap by 0.3 eV on average, and was up to about 1 eV too narrow in ionic ones.", "The remaining notes are on the crystal's structure and ground state.", "The gap in r²SCAN+rVV10 is typically 20 to 30% too narrow, by our tests."], "structure": {"cell": {"a": 5.203, "c": 27.815}, "sites": [["Cs", "4e", 0, 0, 0.191], ["K", "2a", 0, 0, 0], ["K", "8g", 0, 0.5, 0.0909], ["O", "4e", 0, 0, 0.0933], ["Br", "2b", 0, 0, 0.5], ["Br", "4e", 0, 0, 0.3284]], "relaxed_in": "r²SCAN+rVV10", "starting_structure": "a calculated one from the Alexandria database"}, "values": {"refractive_index_at_long_wavelengths": 1.67, "electronic_permittivity": 2.77, "refractive_index_at_589_nm": 1.72, "refractive_index_at_589_nm_by_polarisation": {"across c": 1.68, "along c": 1.78}, "birefringence_at_long_wavelengths": 0.073, "birefringence_at_589_nm": 0.103, "abbe_number": null, "onset_of_direct_absorption_at_1_per_μm_eV": 2.5, "onset_above_band_gap_eV": 0.09, "onset_of_direct_absorption_at_10_per_μm_eV": 5.34, "direct_absorption_at_589_nm_per_μm": 0, "efficiency_of_an_ideal_solar_cell_0.5_μm_thick_by_direct_absorption_percent": 10.8}, "ground_state": {"method": "r²SCAN+rVV10", "program": "dft", "energy_above_hull_meV_per_atom": 0, "magnetic_order": "none"}, "notes_on_the_results": {"notes": ["Every transition is moved up by 0.88 eV, which makes the least direct gap 2.41 eV, as in HSE06. That is also its band gap.", "The transition across r²SCAN+rVV10's least direct gap, at Γ, is weak: its Kane energy 2|p|²/m is 0.26 eV, as a mean over polarisations (0.39 across c and 0.00 along c). That is summed over the 2 transitions within about 0.03 eV of the lowest. No transition at that point up to 3.0 eV higher has a mean Kane energy of 1 eV.", "Some polarisation reaches 1 per μm at 2.48 eV, and at 2.57 eV all of them do, a spread of 0.09 eV. By axis, it is first reached at 2.57 eV across c and 2.48 eV along c.", "Up to 9 eV, the mean ε₂, smoothed by 0.1 eV, has peaks of 0.58 at 4.6 eV and 2.8 at 7.5 eV.", "The mean index rises by 0.0604 from 656 to 486 nm, for an Abbe number of 11.8, which doesn't count, since the crystal absorbs at or near those wavelengths.", "Sunlight (AM1.5G) offers 7.4 mA/cm² above the band gap of 2.41 eV, of which a film 500 nm thick on a mirror, with no reflection at its front, absorbs 5.6. With only the radiative loss of a perfect absorber with that gap, a film's efficiency would be 10.8%."]}, "run_times": {"this_property": ["HSE06 single point with band energies (12 atoms, 25 k-points, bands at 4 k-points): 14 s on 16 vCPUs (AMD EPYC).", "r²SCAN+rVV10 single point with independent-particle optics (12 atoms, 49 k-points, 114 bands, k·p interpolation between the k-points): 53 s on 4 vCPUs (Intel Xeon).", "r²SCAN+rVV10 single point with independent-particle optics (12 atoms, 49 k-points, 1 k-point for the optics, 24 empty bands): 27 s on 4 vCPUs (Intel Xeon).", "Together these used 9.1 vCPU-minutes."]}}